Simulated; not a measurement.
{"formula": "ScMn6Sn6", "space_group": "P6/mmm", "property": "pair of antisites", "of": {"defect": "Sc and Sn on each other's sites", "charge": 0}, "method": {"name": "r²SCAN supercell, relaxed in a fixed cell", "program": "dft", "known_error": "It wasn't checked against measurement; in our tests larger cells changed it by up to 0.52 eV, and may change it by more where the two atoms aren't neighbours or leave their sites."}, "notes": ["Two nearby atoms of unlike elements, from among Mn, Sc and Sn, were exchanged in an antiferromagnetic supercell of 52 atoms that repeats every 10.6 Å, and all atoms were relaxed in the fixed cell.", "An element's sites are numbered in the order in which the structure lists them.", "The values leave out spin–orbit coupling.", "The remaining notes are on the crystal's structure and ground state.", "r²SCAN can give a metal moments that are too large, or that the real one lacks, and can choose the wrong order.", "r²SCAN's large moments on Mn made several metals' volumes over 5% too large in our tests."], "caution": "The crystal's structure or ground state is in some doubt; see the notes after the results.", "values": {"energy_to_exchange_two_nearby_atoms_eV": 1.16}, "structure": {"cell": {"a": 5.57, "c": 9.061}, "sites": [["Sc", "1a", 0, 0, 0], ["Mn", "6i", 0.5, 0, 0.2466], ["Sn", "2c", "1/3", "2/3", 0], ["Sn", "2d", "1/3", "2/3", 0.5], ["Sn", "2e", 0, 0, 0.3324]], "relaxed_in": "r²SCAN", "starting_structure": "a calculated one from the Materials Project"}, "ground_state": {"method": "r²SCAN", "program": "dft", "energy_above_hull_meV_per_atom": 3, "magnetic_order": "antiferromagnetic", "kind_of_order_is_decided_in_this_method": false}, "notes_on_the_results": {"notes": ["The cheapest pair is Sc–Sn3 (3.01 Å), whose exchange takes 1.16 eV.", "The mean distance to the atoms that were nearest to each site goes from 3.16 to 3.33 Å with Sn on Sc's site (7 Sn and 1 Sc, which end at 2.80 to 3.51 Å) and from 2.92 to 3.11 Å with Sc on Sn3's site (2 Sn and 6 Mn, which end at 2.80 to 3.28 Å). Those atoms are each site's nearest before the swap, and needn't be so afterwards. The distances that shorten by 0.4 Å or more, to under 3.6 Å, are 6 Mn–Sn from 3.57 to 3.01 Å. In all, 3 Sn and 1 Sc move by 0.6 to 1.0 Å.", "It has a net moment of 0.27 μB.", "A learned potential (PET-OMat) gave DFT its first guesses, and found no other low minimum by pushing the atoms around this pair, leaving aside any in which it goes back. Also relaxed: Mn–Sc (3.60 Å), 0.32 eV higher; Mn–Sc (3.55 Å), 0.34 eV higher; Mn–Sc (3.56 Å), 0.42 eV higher; Mn–Sn1 (2.72 Å), 0.44 eV higher; Mn–Sn2 (2.81 Å), 0.48 eV higher; Mn–Sn1 (2.75 Å), 0.50 eV higher; Mn–Sn2 (2.82 Å), 0.53 eV higher; Mn–Sn2 (2.80 Å), 0.58 eV higher; Mn–Sn1 (2.78 Å), 0.60 eV higher; another Mn–Sn2 (2.80 Å), 0.62 eV higher; Sc–Sn2 (5.53 Å), 0.68 eV higher; Mn–Sn3 (2.92 Å), 0.74 eV higher; and 5 more. That comparison is only on the relaxation's coarser k-points. A further pair was relaxed only with that potential, which can't rule out Sc–Sn1 (3.23 Å).", "The remaining notes are on the crystal's structure and ground state.", "The magnetic order is undecided, since the lowest states are too close to rank with confidence.", "In its magnetic order, a distortion strains the crystal by up to 0.7% and shifts atoms by up to 0.03 Å, which is averaged out in the structure that is given."]}, "run_times": {"this_property": ["The learned potential PET-OMat, relaxations of a supercell with an antisite pair (52 atoms, 19 defect positions): 63 s on 16 vCPUs (AMD EPYC).", "r²SCAN relaxation in a fixed cell, 21 runs (52 atoms, 3×3×3 k-mesh, spin-polarised): from 3.2 min (5 steps) to 8.3 min (13 steps) on 16 vCPUs, summing to 85 min.", "r²SCAN single point, 28 runs (52 atoms, spin-polarised): from 88 s (3×3×3 k-mesh) to 10 min (180 k-points) on 16 vCPUs, summing to 68 min.", "r²SCAN single point (26 atoms, 54 k-points, spin-polarised): 59 s on 4 vCPUs (Intel Xeon 6975P-C).", "r²SCAN single point (26 atoms, 360 k-points, spin-polarised): 7 s on one H100 GPU.", "Together these used 41 vCPU-hours and 7 s of an H100.", "Its runs, timed or not, include those on the perfect crystal."]}}